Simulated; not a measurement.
{"formula": "Sc4CoRu2Sn", "space_group": "R-3m", "property": "magnetic moments under pressure", "method": {"name": "r²SCAN, from cells of slightly less and more volume with the shape and atoms relaxed, at 0 K", "program": "dft", "known_error": "In our tests of r²SCAN on three strongly magnetic metals, the net moment's fall with pressure was within 12% of the measured one in two of them, but three times too small in YFe₂, and in 29 crystals whose d ln m/d ln V was 1 or more, another meta-GGA found no magnetic order in half, and typically differed by a factor of two in the rest."}, "notes": ["The values leave out spin–orbit coupling.", "The remaining notes are on the crystal's structure and ground state.", "r²SCAN puts the magnetic metals Cr, Fe and Co too low in energy beside many of their compounds, so one that has been made can seem unstable, most of all where that element is among its competing phases.", "r²SCAN can give a metal moments that are too large, or that the real one lacks, and can choose the wrong order."], "values": {"log_moment_slope_with_log_volume": 1.97, "hydrostatic_bulk_modulus_GPa": 118}, "structure": {"cell": {"a": 4.623, "c": 22.799}, "sites": [["Sc", "6c", 0, 0, 0.1162], ["Sc", "6c", 0, 0, 0.3689], ["Co", "3a", 0, 0, 0], ["Ru", "6c", 0, 0, 0.249], ["Sn", "3b", 0, 0, 0.5]], "relaxed_in": "r²SCAN", "starting_structure": "a calculated one from the Alexandria database"}, "ground_state": {"method": "r²SCAN", "program": "dft", "energy_above_hull_meV_per_atom": 46, "magnetic_order": "antiferromagnetic"}, "notes_on_the_results": {"notes": ["With 2% less and more volume (steps of 0.02 in ln V), and the shape and atoms relaxed, in the same magnetic order, the pressure changes by +2.46 and −2.25 GPa, which is a bulk modulus of 118 GPa. Each 1% of volume changes a by 0.32% and c by 0.36%.", "The integral of the spin density's size, which is 0.40 μB per atom, changes by −3.93% when squeezed and by +3.96% when stretched, so d ln m/d ln V is 1.97."]}, "run_times": {"this_property": ["r²SCAN relaxation in a fixed cell, 5 runs (16 atoms, 392 k-points, spin-polarised): from 45 s (2 steps) to 67 s (3 steps) on 16 vCPUs (Intel Xeon), summing to 4.8 min."]}}